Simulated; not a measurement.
{"formula": "TiPtAl", "space_group": "P6_3/mmc", "property": "magnetic ground state among collinear orders", "method": {"name": "r²SCAN", "program": "dft", "known_error": "On metals with no moment on V to Ni or in an f shell in our tests, it told rightly whether a magnet has a net moment or is an antiferromagnet in 4 of 7, gave moments to 7 of 18 that have no magnetic order, and made weak magnets' moments several times too large. Its competing phases and elements may have used any of our builds. Put on one zero, their energies agreed within 0.13 meV per atom in nine of ten, but about one magnetic run in fifty ended in another state."}, "notes": ["The moments are spins alone, and a site's is that within a sphere whose radius is about 0.4 of its atom's shortest bond.", "A label such as Ti1 counts that element's sites, in the structure's order.", "The values with spin–orbit coupling rest on a further run, with no atom moved and the spins started along c. All the others leave it out.", "A crystal with this formula and space group has been made, but this one began from another, predicted structure, and needn't have the same arrangement of atoms.", "r²SCAN can give a metal moments that are too large, or that the real one lacks, and can choose the wrong order."], "caution": "Some of these results are doubtful; see the notes after them.", "structure": {"cell": {"a": 4.321, "c": 11.571}, "sites": [["Ti", "2a", 0, 0, 0], ["Ti", "2b", 0, 0, 0.25], ["Pt", "4f", "1/3", "2/3", 0.1283], ["Al", "4f", "1/3", "2/3", 0.6032]], "relaxed_in": "r²SCAN", "starting_structure": "a calculated one from the Alexandria database"}, "values": {"magnetic_order": "antiferromagnetic", "kind_of_order_is_decided_in_this_method": true, "net_moment_μB_per_formula_unit": 0.0, "site_moments_μB": {"Ti1": [0.45, -0.45], "Ti2": [0.61, -0.61]}, "with_spin_orbit": {"sizes_of_spin_moments_μB": {"Ti": {"from": 0.44, "to": 0.6}}}, "without_it_on_the_same_k_points": {"sizes_of_spin_moments_μB": {"Ti": {"from": 0.44, "to": 0.61}}}, "list_of_orders": [{"order": "the ground state's order (spins opposed in none of the Ti1–Ti2 pairs at 2.89 Å, 2/3 of the Ti1–Ti1 pairs at 4.32 Å, 2/3 of the Ti2–Ti2 pairs at 4.32 Å and none at 5.79 Å)", "energy_meV_per_magnetic_atom": -4.8}, {"order": "parallel spins (0.4 μB on Ti)", "energy_meV_per_magnetic_atom": 0}, {"order": "spins opposed in 2/3 of the Ti2–Ti2 pairs at 4.32 Å and all at 5.79 Å (0.6 μB on only half of the Ti)", "energy_meV_per_magnetic_atom": 2.5}]}, "ground_state": {"method": "r²SCAN", "program": "dft", "energy_above_hull_meV_per_atom": 29}, "notes_on_the_results": {"notes": ["By their coarse meshes of k-points, the list's energies can be several meV off.", "The crystal lies 29 meV per atom above another structure of this formula, one built by analogy with a form of HfPtAl, in space group P-62c.", "Spins are parallel out to 2.89 Å, and opposed in 2/3 of the Ti1–Ti1 pairs at 4.32 Å and in 2/3 of the Ti2–Ti2 pairs at 4.32 Å. The spins form alternating (100) layers, 3.7 Å apart.", "This is the lowest state found from ten collinear starts. The list's distances and energies, per Ti, are from rougher runs with fewer k-points, on the structure relaxed from parallel spins. With the full k-points, and relaxed only where that promised a gain, this state lies 6.4 meV per Ti below parallel spins. Relaxing this order promised next to no gain, so its structure is the one to which the parallel start relaxed. The list leaves out further states, from +7.4 up."]}}